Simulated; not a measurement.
{"formula": "Na6OSe2", "space_group": "P-3m1", "property": "large polarons", "method": {"name": "r²SCAN, by Fröhlich's model and Feynman's solution of it, from the band masses, the Born charges and the vibrations at Γ", "program": "dft", "known_error": "In our tests on six simple semiconductors and halides, the electrons' coupling lay within 20% of the value that follows from measurements in five (listed by Devreese, arXiv:cond-mat/0004497) and was half of it in CuCl (whose measured phonon we took from memory), and holes, edges of d or f bands and compounds of Pb, Bi or Po weren't tested."}, "notes": ["Spin–orbit coupling is left out. Where the edge is made of the p, d or f levels of Se, it can change a mass severalfold, and the other values change with the mass.", "Masses are in electron masses, at the polar phonons' energy from each band edge, and α is the Fröhlich coupling. The model leaves out short-range forces, which can trap a carrier whatever its α.", "The remaining notes are on the crystal's structure and ground state.", "The gap in r²SCAN is typically 20 to 30% too narrow, by our tests."], "caution": "Some of these results are doubtful; see the notes after them.", "values": {"electron_frohlich_coupling": null, "electron_polaron_binding_meV": null, "electron_polaron_mass_m_e": null, "hole_frohlich_coupling": null, "hole_polaron_binding_meV": null, "hole_polaron_mass_m_e": null, "mean_longitudinal_polar_phonon_meV": null}, "structure": {"cell": {"a": 6.581, "c": 4.787}, "sites": [["Na", "6i", 0.1727, 0.8273, 0.2268], ["O", "1a", 0, 0, 0], ["Se", "2d", "1/3", "2/3", 0.7261]], "relaxed_in": "r²SCAN", "starting_structure": "a calculated one from the Alexandria database"}, "ground_state": {"method": "r²SCAN", "program": "dft", "energy_above_hull_meV_per_atom": 47, "magnetic_order": "none"}, "notes_on_the_results": {"notes": ["A vibration at Γ is imaginary, at 60i cm⁻¹, so the crystal would distort. That vibration's kinetic energy is 100% Na.", "ε∞ is 3.86. What follows is for the undistorted crystal, and leaves out any vibration that stays imaginary with the long wave's own field. By the others, 1/ε∞ − 1/ε₀, as a mean over directions, is 0.185. The longitudinal polar modes that screen most lie between 15 and 54 meV. One mean stands for them only roughly. Of all this, only ε∞ counts as a value.", "Electrons, at Γ: the conductivity mass is 0.25, and α uses ⟨√m⟩² = 0.25. Summed over the polar modes, α is 2.17, and with a mean phonon of 26 meV the length √(ħ/2mω) is 24.2 Å. The polaron is bound by 58.0 meV, and its mass is 0.38. None of these numbers for the electrons counts as a value, since the crystal would distort.", "Holes, at Γ: the conductivity mass is 1.7, and α uses ⟨√m⟩² = 1.7, over 2 bands. Summed over the polar modes, α is 5.57, and with a mean phonon of 26 meV the length √(ħ/2mω) is 9.3 Å. The polaron is bound by 160 meV, and its mass is 13. With the band's anisotropy, the coupling is taken to add to the polaron's mass as α = 6.16 would in a round band. The bands' mixing, which is left out, would make the polaron heavier. By direction and band, the masses run from about 0.32 to 6.2 or more, so one mass stands for them only roughly. The polaron's binding and mass are unsure, since so strongly coupled a carrier may well trap itself and hop, which a large polaron's model doesn't describe. Another valley, 0.07 eV further from the gap, is left out. None of these numbers for the holes counts as a value, since the crystal would distort."]}, "run_times": {"this_property": ["r²SCAN DFPT Γ-point phonons, permittivity and Born charges with their ground state (9 atoms, 96 k-points, 96-point k-mesh for the field's response in a reduced basis): 2.2 min on 16 vCPUs (Intel Xeon).", "r²SCAN single point with band energies, 4 runs (9 atoms, 60 k-points): from 3 s (bands at 5 k-points) to 7 s (bands at 56 k-points) on 4 vCPUs (AMD EPYC), summing to 18 s.", "Together these used 36 vCPU-minutes."]}}